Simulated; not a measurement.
{"formula": "BS2", "space_group": "P2_1/c", "property": "large polarons", "method": {"name": "r²SCAN+rVV10, by Fröhlich's model and Feynman's solution of it, from the band masses, the Born charges and the vibrations at Γ, with the response to a field in r²SCAN", "program": "dft", "known_error": "In our tests on six simple semiconductors and halides, the electrons' coupling lay within 20% of the value that follows from measurements in five (listed by Devreese, arXiv:cond-mat/0004497) and was half of it in CuCl (whose measured phonon we took from memory), and holes, edges of d or f bands and compounds of Pb, Bi or Po weren't tested."}, "notes": ["Masses are in electron masses, at the polar phonons' energy from each band edge, and α is the Fröhlich coupling. The model leaves out short-range forces, which can trap a carrier whatever its α.", "Here k is in the reciprocal vectors of the cell that is given.", "The remaining notes are on the crystal's structure and ground state.", "The gap in r²SCAN+rVV10 is typically 20 to 30% too narrow, by our tests."], "values": {"electron_frohlich_coupling": null, "electron_polaron_binding_meV": null, "electron_polaron_mass_m_e": null, "hole_frohlich_coupling": 0.33, "hole_polaron_binding_meV": 30, "hole_polaron_mass_m_e": 3.3, "mean_longitudinal_polar_phonon_meV": 94}, "structure": {"cell": {"a": 6.806, "b": 10.544, "c": 7.683, "beta": 117.68}, "sites": [["B", "4e", 0.02, 0.1344, 0.2516], ["B", "4e", 0.1728, 0.6334, 0.7655], ["S", "4e", 0.0832, 0.1977, 0.759], ["S", "4e", 0.2451, 0.5857, 0.2753], ["S", "4e", 0.245, 0.0329, 0.2728], ["S", "4e", 0.3886, 0.7393, 0.7845]], "relaxed_in": "r²SCAN+rVV10", "starting_structure": "a calculated one from the Materials Cloud three-dimensional crystals database, as copied in the data set Massive Atomic Diversity"}, "ground_state": {"method": "r²SCAN+rVV10", "program": "dft", "energy_above_hull_meV_per_atom": 0, "magnetic_order": "none"}, "notes_on_the_results": {"notes": ["ε∞ is 4.27 and ε₀ is 4.63, and 1/ε∞ − 1/ε₀, as a mean over directions, is 0.0158. The longitudinal polar modes that screen most lie between 49 and 125 meV.", "Electrons, at a point near k = (0.31, 0, −0.58): the conductivity mass is 1.7, and α uses ⟨√m⟩² = 1.3. Summed over the polar modes, α is 0.21, and with a mean phonon of 91 meV the length √(ħ/2mω) is 5.6 Å. That is only a few atomic spacings, so the model's values are rough. The polaron is bound by 19.2 meV, and its mass is 1.7. With the band's anisotropy, the coupling adds to the polaron's mass, to first order, as α = 0.30 would in a round band. By direction and band, the masses run from about 0.61 to 7.1 or more, so one mass stands for them only roughly. None of these numbers for the electrons counts as a value, since in some directions their band turns back short of the energy at which its mass is fitted, so that the fitted masses jump from one direction to the next.", "Holes, at Γ: the conductivity mass is 3.0, and α uses ⟨√m⟩² = 3.6. Summed over the polar modes, α is 0.33, and with a mean phonon of 91 meV the length √(ħ/2mω) is 3.4 Å. The polaron is bound by 30.1 meV, and its mass is 3.3. With the band's anisotropy, the coupling adds to the polaron's mass, to first order, as α = 0.54 would in a round band. By direction and band, the masses run from about 0.96 to 16 or more, so one mass stands for them only roughly. So heavy a carrier, with so short a length, may really be a small polaron, which this model doesn't describe. Many carriers would lie further from the edge than the band was followed, so the conductivity mass and the polaron's mass are rough.", "Each band within 0.12 eV of an edge is calculated out to 0.4 Å⁻¹ from it, and interpolated smoothly between the calculated directions. The conductivity mass is from the carriers' mean squared speed in those bands, by Boltzmann's weights. Their kT is set to two fifths of the phonons' energy, so that a parabolic band's current would be carried at that energy.", "For the coupling and the range of masses, a band is taken as a parabola in each direction, which understates α and the polaron's mass where it flattens further out. Where it doesn't reach the phonons' energy, the parabola is fitted where it comes nearest to that, and is rough. In the coupling, a split-off band counts by its Boltzmann factor at 300 K, or is left out if it's over 0.04 eV away and flat in some direction. A polaron's mass is the conductivity mass times the factor that Feynman's whole solution gives for the ellipsoid that best fits its band."]}, "run_times": {"this_property": ["r²SCAN+rVV10 finite-difference Γ-point phonons with their ground state (24 atoms, 32 k-points): 2.6 min on 16 vCPUs (AMD EPYC).", "r²SCAN DFPT permittivity and Born charges with their ground state (24 atoms, 32 k-points, 32-point k-mesh for the density and further k-points of its own for the field's response): 18 s on 16 vCPUs (AMD EPYC).", "r²SCAN+rVV10 single point with band energies, 3 runs (24 atoms, 24 k-points): from 19 s (bands at 197 k-points) to 45 s (bands at 366 k-points) on 16 vCPUs, summing to 83 s.", "r²SCAN+rVV10 single point with band energies (24 atoms, 24 k-points, bands at 1 k-point): 10 s on 4 vCPUs (AMD EPYC).", "Together these used 69 vCPU-minutes."]}}